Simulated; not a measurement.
{"step": "Al(EtCp)(CH3)2* → Al(EtCp)(CH3)* + CH3*", "abbreviations": {"EtCp": "ethylcyclopentadienyl, C7H9"}, "face": "NiAl(110)", "about": "Part of a network of reactions for the thermal atomic layer deposition of NiAl on itself. The slab was cut from the crystal at rev-vdW-DF2's lattice (a = 2.881 Å), and is 6.2 Å thick, with its lowest 50% of atoms held and Al and Ni outermost. In rev-vdW-DF2 it had the lowest surface energy of 8 endings of 5 low-index faces that aren't polar, each in its smallest cell, at chemical potentials midway between those of the film's equilibria with its two neighbouring solids. In rev-vdW-DF2's tests of this slab with Cl, CO and an adatom, a finer k-mesh than the energies' moved an energy of adsorption by up to 0.02 eV (1.2%), a wider cell (where the site was the same) by 0.01 eV (1.1%), and more held layers by 0.04 eV (2.9%), where the percentages are of those energies' mean size.", "method": "Plane-wave PAW DFT in our DFT code. rev-vdW-DF2 made the structures and vibrations, from starts that learned potentials proposed, and r²SCAN+rVV10, optB88-vdW and RPBE are single points on those structures. optB88-vdW is close kin to rev-vdW-DF2, so their agreement shows little, and RPBE has no dispersion, so it binds large fragments too weakly. A star marks what is adsorbed. Each fragment is alone in its cell on a clean face, where a film that grows is crowded and rough. Energies are electronic, with no zero-point energy unless they say so. The slab is Al56Ni56, with its lowest 56 atoms held, in a cell of 1.64 nm² by 25 Å, with a dipole correction. Its k-mesh is 2×2 shifted for structures and 3×3 for energies, which are extrapolated from a Gaussian smearing of 0.2 eV. Each energy had a search for lower electronic states. rev-vdW-DF2's also tested for a magnet, and the other methods have spin only where it found one. Wavenumbers are with the slab held still, so by the reduced mass the stretch of a bond to one of its atoms is too low, by up to about half where that atom is much the lighter. Reactants and products are each at their lowest found, and apart, from runs that aren't among those timed here. Free molecules and solids were relaxed in rev-vdW-DF2 too, in cells and meshes of their own, and each method has one cutoff for them and the slab. Atoms count as bonded within 1.22 times the sum of their covalent radii plus 0.1 Å, and hollows of different stacking aren't told apart.", "search": "The learned potential PET-MAD began 18 scans and 40 guesses with the bonds half made, and refined the lowest, which it also tried at 24 other places. Another learned potential climbed from 32 copies of the lowest tops. DFT tried 4 of the lowest paths, and a lower one may exist. Moves between sites and conformers are taken to be faster than the step. One calculator jumped between all these structures, which is the likely cause of any warning on its trajectory's energy.", "known_errors": ["Against 15 barriers of small molecules on Ru, Rh, Ir and NiAl, derived from measurements (three are those of functionals that match molecular beams, one of them RPBE), the mean absolute error was 0.41 eV (46% of the mean size) in rev-vdW-DF2, 0.50 (55%) in r²SCAN+rVV10, 0.35 (39%) in optB88-vdW and 0.16 (18%) in RPBE. On average rev-vdW-DF2 put the 7 from the gas 0.56 eV (77%) too low, the 5 splittings on the surface 0.29 eV (31%) too low and the 3 recombinations 0.28 eV (22%) too high. In rev-vdW-DF2, 29 differences between them of over 0.2 eV (0.87 on average) were 58% off, and 86% had the right sign. So rev-vdW-DF2 missed our pass mark (0.2 eV and 25%, with differences under 50% off and 85% right in sign). RPBE met it. Trends between faces are barely tested. No measured case had a halogen, a precursor or a large ligand, or was on Mo or a silicide.", "In all 26 whole reactions that were checked against tabulated enthalpies (of metal halides, carbonyls and RuO₄), all four methods put the way from the gaseous precursor to the film too far uphill, by a mean 1.6 to 1.9 eV a molecule (47% to 57% of the mean size). Their spread doesn't show this error, and how it's shared among the steps is unknown.", "A random 162 steps were searched again on PET-MAD alone, about three times as hard and from another seed. In rev-vdW-DF2 its top was over 0.1 eV lower (about 14% of a typical barrier) in 24, and that much higher in 11. Only 10 of the lower ones were converged saddles that lead to the products, and those were at most 0.5 eV lower.", "As a test of the program alone, VASP made r²SCAN+rVV10 single points on the same structures for 1099 steps of smaller fragments without spin. Its barriers differed from our DFT code's by a mean 0.004 eV (0.6% of their mean size), and by at most 0.03."], "outcome": "The top is a saddle that was converged on DFT's forces, with a negative curvature along its mode. DFT relaxations from its two sides gave the structures before and after it. Those could stop at 0.05 eV/Å, so either may be a shelf and no true minimum.", "top_above_the_reactants_eV": {"rev-vdW-DF2": 0.17, "r²SCAN+rVV10": 0.41, "optB88-vdW": -0.04, "RPBE": -0.23, "range": "0.64 eV, 301% of their mean size (0.45 eV without RPBE)"}, "top_above_the_free_molecule_eV": {"rev-vdW-DF2": -1.07, "r²SCAN+rVV10": -1.19, "optB88-vdW": -1.15, "RPBE": 0.59, "range": "1.78 eV, 178% of their mean size (0.12 eV without RPBE)", "signs": "differ, but only by RPBE's"}, "reaction_energy_eV": {"rev-vdW-DF2": -0.01, "r²SCAN+rVV10": 0.04, "optB88-vdW": -0.1, "RPBE": -0.38, "range": "0.42 eV, 317% of their mean size (0.14 eV without RPBE)", "signs": "differ"}, "rates": {"about": "By transition-state theory, at kT/h over the highest in free energy of the top and the two sides, with no tunnelling, diffusion or count of equivalent paths. Where two fragments meet, a constant is per site, and is to be multiplied by both coverages. The adsorbate's atoms vibrate harmonically on a rigid slab, with imaginary modes and those under 50 cm⁻¹ raised to that, which understates the entropy of what is loosely bound.", "°C": [200, 300, 400], "forward": {"rev-vdW-DF2_zero_point_change_to_the_top_eV": 0.03, "rev-vdW-DF2_prefactor_over_the_top_at_300_°C_per_s": "1.2e+13", "log10_rate_constant_per_s": {"rev-vdW-DF2": [10.9, 11.3, 11.6], "r²SCAN+rVV10": [8.4, 9.3, 9.8], "optB88-vdW": [13.0, 13.1, 13.1], "RPBE": [13.0, 13.1, 13.1], "range": [4.6, 3.8, 3.3], "range_without_RPBE": [4.6, 3.8, 3.3]}}, "backward": {"rev-vdW-DF2_zero_point_change_to_the_top_eV": 0.03, "rev-vdW-DF2_prefactor_over_the_top_at_300_°C_per_s": "1.9e+12", "log10_rate_constant_per_s": {"rev-vdW-DF2": [10.0, 10.4, 10.7], "r²SCAN+rVV10": [8.0, 8.8, 9.3], "optB88-vdW": [11.1, 11.4, 11.6], "RPBE": [8.1, 8.9, 9.4], "range": [3.1, 2.6, 2.3], "range_without_RPBE": [3.1, 2.6, 2.3]}}, "from_the_gas": {"about": "Of an ideal gas that is trapped at every collision, and then either leaves or takes this step, on 15 sites a nm².", "collisions_per_site_and_s_at_10_Pa": [6600.0, 6000.0, 5500.0], "log10_chance_per_collision": {"rev-vdW-DF2": [0.0, 0.0, 0.0], "r²SCAN+rVV10": [0.0, 0.0, 0.0], "optB88-vdW": [0.0, 0.0, 0.0], "RPBE": [-15.6, -13.9, -12.7], "range": [15.6, 13.9, 12.7], "range_without_RPBE": [0.0, 0.0, 0.0]}}}, "in_rev-vdW-DF2": {"apart": {"Al(EtCp)(CH3)2*": "Al to 2 Al and 2 Ni; C to 1 Ni (×2); C to 1 Al; C to 1 Al and 1 Ni (×2)", "Al(EtCp)(CH3)*": "Al to 2 Al and 2 Ni", "CH3*": "C to 1 Al and 2 Ni"}, "along_the_path": {"before": {"eV_against_the_top_on_the_structures_mesh": -0.05, "parting_Al1–C6_Å": 2.17, "bonded": "Al to 2 Al and 1 Ni; C to 1 Al (×2)"}, "top": {"eV_against_the_top_on_the_structures_mesh": 0.0, "parting_Al1–C6_Å": 2.64, "bonded": "Al to 2 Al and 1 Ni; C to 1 Al"}, "after": {"eV_against_the_top_on_the_structures_mesh": -0.1, "parting_Al1–C6_Å": 3.79, "bonded": "Al to 2 Al and 2 Ni; C to 1 Al"}}, "at_the_top": {"bonds_to_the_slab_Å": {"Al1–Ni(s)": [2.33], "Al1–Al(s)": [2.97, 2.99], "C6–Al(s)": [2.08]}, "own_bonds_Å": {"Al1–C2": 1.99, "C10–C14": 1.53, "C14–C17": 1.5, "Al1–C18": 2.11, "C17–C18": 1.44, "C18–C20": 1.46, "C20–C22": 1.38, "C17–C24": 1.41, "C22–C24": 1.44}, "bader_charge_e": -0.17, "bader_charges_e": {"Al1": 2.01, "C2": -0.71, "C6": -0.73, "C10": 0.03, "C14": 0.04, "C17": -0.04, "C18": -0.48, "C20": -0.12, "C22": -0.07, "C24": -0.21}, "work_function_eV": {"clean": 4.87, "with_it": 4.41}, "d_band_centre_of_the_bonded_atoms_when_clean_eV": -1.54, "largest_move_of_a_slab_atom_Å": 0.3, "wavenumbers_cm-1": "92i 40 55 64 73 94 110 127 137 147 161 174 182 194 202 229 245 298 365 392 441 530 580 587 597 610 634 640 646 723 758 778 808 824 866 902 974 986 1019 1043 1052 1080 1157 1161 1177 1211 1244 1292 1332 1362 1363 1376 1384 1395 1401 1410 1418 1438 1446 1473 2780 2885 2906 2923 2943 2945 2983 2984 2988 3012 3014 3047 3093 3109 3124", "structure_Å": "Al1 0.00 0.00 2.11; C2 1.71 -0.12 3.12; H3 2.16 0.89 3.17; H4 2.47 -0.78 2.68; H5 1.52 -0.47 4.14; C6 -0.28 -2.61 2.35; H7 0.75 -2.82 2.65; H8 -0.85 -3.55 2.45; H9 -0.74 -1.95 3.11; C10 -4.93 -0.84 3.62; H11 -5.39 -1.83 3.71; H12 -5.45 -0.30 2.81; H13 -5.12 -0.28 4.55; C14 -3.43 -0.96 3.35; H15 -3.29 -1.56 2.42; H16 -2.95 -1.55 4.15; C17 -2.72 0.35 3.21; C18 -1.36 0.60 3.60; H19 -0.89 0.03 4.42; C20 -1.11 2.02 3.40; H21 -0.20 2.55 3.69; C22 -2.24 2.58 2.83; H23 -2.37 3.62 2.55; C24 -3.23 1.54 2.68; H25 -4.27 1.72 2.41; Al(s) -0.46 -2.32 0.30; Al(s) 1.92 -0.67 -0.09; Ni(s) -0.47 0.19 -0.17"}}, "notes": ["Whatever has over nine atoms other than H is in a wider cell than the rest. Each energy is taken against its own cell's clean slab.", "In RPBE the reactant lies above the free molecule at this structure, so that method's rates here mean little.", "No barrier was sought between the gas and its adsorbed state.", "In optB88-vdW, RPBE the top lies below the reactants or the products, so the barrier is only the rise to the higher of those."], "doubts": ["Some of these results are doubtful; see the notes after them."], "notes_on_the_results": {"doubts": ["Al(EtCp)(CH3)2* has a ring that lies on the slab, and holds its Al by only one carbon, so it's well on the way to splitting."]}, "run_times": ["a search for a fragment's poses with the learned potential PET-MAD (137 atoms): 1,351 s on 16 vCPUs (AMD EPYC).", "a search for a step's saddles with the learned potential PET-MAD (137 atoms): 2,719 s on 16 vCPUs (AMD EPYC).", "rev-vdW-DF2 search for a saddle and its ends in our DFT code, with the learned potential PET-MAD choosing the steps, 2 runs (137 atoms): 744 to 2,568 s each on 16 vCPUs (Intel Xeon).", "rev-vdW-DF2 relaxation of a slab in our DFT code (112 atoms): 39 s on 16 vCPUs (AMD EPYC).", "rev-vdW-DF2 single point on a slab in our DFT code, with a search for lower electronic states, 3 runs (112 to 137 atoms): 30 to 340 s each on 16 vCPUs (AMD EPYC).", "r²SCAN+rVV10 single point on a slab in our DFT code, with a search for lower electronic states, 2 runs (112 to 137 atoms): 181 to 541 s each on 16 vCPUs (AMD EPYC, Intel Xeon).", "optB88-vdW single point on a slab in our DFT code, with a search for lower electronic states, 2 runs (112 to 137 atoms): 49 to 76 s each on 16 vCPUs (AMD EPYC).", "RPBE single point on a slab in our DFT code, with a search for lower electronic states, 2 runs (112 to 137 atoms): 39 to 132 s each on 16 vCPUs (AMD EPYC, Intel Xeon).", "searches for saddles and their ends with a learned potential, and not DFT (137 atoms): 14 s on one shared H100.", "rev-vdW-DF2 force constants of an adsorbate by finite differences in our DFT code, 5 runs (137 atoms): 738 to 2,666 s each on 16 vCPUs (AMD EPYC, Intel Xeon)."]}